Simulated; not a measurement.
{"formula": "Ba2GdRuO6", "space_group": "Fm-3m", "property": "Mössbauer parameters", "of": {"nucleus": "155Gd"}, "method": {"name": "r²SCAN", "program": "dft", "known_error": "In our tests its isomer shifts missed 17 measured ones by 0.02 mm/s on average, of a range of 0.7."}, "notes": ["The parameters are for atoms at rest. Velocities are for the γ ray of 86.5 keV. The coupling is eQVzz, for the ground level's tabulated quadrupole moment Q of +1270 mb (Stone, IAEA, INDC(NDS)-0833, 2021).", "The isomer shift is against a source in SmPd₃, from the density at the nucleus by a straight line that is fitted to the measured shifts of 17 sites. Thirteen of those sites are in closely related silicides, and none is in an oxide. In our tests on three metals, Vzz was 0.4 to 1.6 times the measured one.", "Spin–orbit coupling is left out, which can move the gradients at and beside Gd. In our tests it moved some heavy elements' by next to nothing, and Bi's in Bi₂Se₃ by over half.", "The gradients are those of the magnetic state, whose order, uneven filling of the orbitals or slight distortion can give a site a gradient or an asymmetry that the structure's symmetry forbids.", "The remaining notes are on the crystal's structure and ground state.", "r²SCAN can choose the wrong magnetic order, or give one to a crystal that really has none."], "caution": "The crystal's structure or ground state is in some doubt; see the notes after the results.", "values": {"sites": {"Gd": {"isomer_shift_mm_per_s": 0.46, "quadrupole_coupling_mm_per_s": -0.14, "Vzz_1e21_V_per_m2": -0.31, "asymmetry": 0.05, "Vzz_axis": "along ⟨100⟩ (towards a neighbouring O)"}}}, "structure": {"cell": {"a": 8.405}, "sites": [["Ba", "8c", 0.25, 0.25, 0.25], ["Gd", "4a", 0, 0, 0], ["Ru", "4b", 0.5, 0.5, 0.5], ["O", "24e", 0.2675, 0, 0]], "relaxed_in": "r²SCAN", "starting_structure": "a calculated one from the Materials Project"}, "ground_state": {"method": "r²SCAN", "program": "dft", "energy_above_hull_meV_per_atom": 0, "magnetic_order": "antiferromagnetic"}, "notes_on_the_results": {"notes": ["No hyperfine field is given, since in our tests at Eu and Gd its contact part was 3 to 8 times the whole measured field.", "The structure's symmetry would allow no gradient at Gd, but the magnetic order, or a distortion too slight to be shown, breaks that symmetry.", "The remaining notes are on the crystal's structure and ground state.", "The crystal's relaxation began in space group C2/m with 10 atoms in the primitive cell, and ended within 0.03 Å of the higher symmetry of space group Fm-3m.", "Without a U, the gap in r²SCAN of a compound with moments on an open d shell can be several times too narrow.", "The ground state leaves out spin–orbit coupling, which is strong on Ru, and can change or remove the moments, and with them the order and any gap."]}, "run_times": {"this_property": ["r²SCAN single point with electric field gradients (20 atoms, 140 k-points, spin-polarised): 44 s on 16 vCPUs (AMD EPYC)."]}}